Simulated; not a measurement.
{"formula": "NpS2I2", "space_group": "C2/m", "property": "electric field gradients and quadrupole couplings", "method": {"name": "r²SCAN+rVV10", "program": "dft", "known_error": "In our tests on 74 crystals, none a known magnet or with a U, 83 quadrupole couplings lay typically 10% from the measured ones, but small ones can be far off, and in four salts with nearly degenerate d orbitals Fe's Mössbauer splittings were mostly 1.6 to 3 times too large."}, "notes": ["The gradients are for atoms at rest. Vzz is the tensor's principal value of largest size. A coupling is the size of eQVzz/h, for the isotope's tabulated quadrupole moment Q (Stone, IAEA, INDC(NDS)-0833, 2021). A site's number counts its element's sites in the structure's order.", "Spin–orbit coupling is left out, which can move the gradients at and beside Np and I. In our tests it moved some heavy elements' by next to nothing, and Bi's in Bi₂Se₃ by over half.", "The remaining notes are on the crystal's structure and ground state.", "A partly filled 5f shell has several states in r²SCAN, and a calculation can end in one that is up to 0.1 eV per atom above the lowest, with another gap and another ranking of the magnetic orders.", "The ground state's moments on neptunium are the spins alone, without the orbital moments that spin–orbit coupling brings. The real moments on neptunium, and their order, may be quite different, or they may vanish.", "r²SCAN puts the filled 5f levels of neptunium too high and the empty ones too low, so the real gap may be much wider than r²SCAN's, as it was by 1.5 to 2 eV in our tests of three dioxides.", "With spin–orbit coupling a gap in r²SCAN+rVV10 is usually too narrow, so it needn't be nearer the real one than the gap without.", "r²SCAN+rVV10 can choose the wrong magnetic order, or give one to a crystal that really has none."], "caution": "Some of these results are doubtful; see the notes after them.", "structure": {"cell": {"a": 7.586, "b": 12.998, "c": 7.496, "beta": 111.23}, "sites": [["Np", "4g", 0, 0.1422, 0], ["S", "4i", 0.1098, 0, 0.2914], ["S", "4i", 0.2853, 0, 0.1381], ["I", "8j", 0.2488, 0.1854, 0.7502]], "relaxed_in": "r²SCAN+rVV10", "starting_structure": "a calculated one from the Alexandria database"}, "values": {"sites": {"Np": {"Vzz_1e21_V_per_m2": null}, "S1": {"Vzz_1e21_V_per_m2": 20.9, "asymmetry": 0.12, "isotope": "33S", "quadrupole_coupling_size_MHz": 35.0, "highest_NQR_line_MHz": 17.5}, "S2": {"Vzz_1e21_V_per_m2": 20.9, "asymmetry": 0.12, "isotope": "33S", "quadrupole_coupling_size_MHz": 35.1, "highest_NQR_line_MHz": 17.6}, "I": {"Vzz_1e21_V_per_m2": -15.1, "asymmetry": 0.61, "isotope": "127I", "quadrupole_coupling_size_MHz": 250, "highest_NQR_line_MHz": 70.7}}}, "ground_state": {"method": "r²SCAN+rVV10", "program": "dft", "energy_above_hull_meV_per_atom": 11, "magnetic_order": "antiferromagnetic"}, "notes_on_the_results": {"notes": ["In 10²¹ V/m², Vzz comes out as +6.62 (asymmetry 0.82) at Np. That isn't given as a value, since the f shell may be partly filled, and this calculation can't be relied on for which of its orbitals are filled.", "By Löwdin's projections, I's p orbital along the axis of Vzz holds 1.82 electrons, and the two across it 1.69 each on average. These counts move charge from anions to cations, so they compare only between sites with like neighbours, and to about 0.03 electron. In our tests an imbalance of under 0.2 electron followed the gradient poorly.", "The gradients are those of the magnetic state, whose order, uneven filling of the orbitals or slight distortion can give a site a gradient or an asymmetry that the structure's symmetry forbids. Where it makes a site's atoms differ, the largest is given. Vzz runs from −15.1 to −14.6 at I. An NQR line leaves out the hyperfine field of that order, which would split it.", "Where the asymmetry is near 1, Vzz's sign and axis say little.", "The remaining notes are on the crystal's structure and ground state.", "In its magnetic order, a distortion shifts atoms by up to 0.02 Å, which is averaged out in the structure that is given."]}, "run_times": {"this_property": ["r²SCAN+rVV10 single point with electric field gradients (20 atoms, 72 k-points, spin-polarised): 8.7 min on 16 vCPUs (Intel Xeon).", "r²SCAN+rVV10 single point (20 atoms, 72 k-points, spin-polarised): 6.8 min on 16 vCPUs (Intel Xeon).", "Together these used 4.1 vCPU-hours."]}}